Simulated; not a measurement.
{"formula": "RbTmO2", "space_group": "R-3m", "property": "point defect", "of": {"defect": "Rb on Tm's site"}, "method": {"name": "r²SCAN supercell at one k-point, searched from several starting structures in PBEsol, relaxed in VASP, given its energies by single points in our DFT code, corrected for its size, and set against HSE06's band edges", "program": "VASP 6.6.1 for the supercells' structures, with our DFT code for their energies, our DFT code for the band edges and the permittivity, and pydefect 0.10.1 for the correction", "known_error": "This sort of defect wasn't checked systematically, but donors' levels deeper than 0.1 eV were 0.4 eV from measured ones on average, and anion vacancies' 0.6 eV, and localised holes were up to 0.8 eV too deep; formation energies were 0.5 eV off for Schottky and Frenkel pairs, nearly all in halides, and a like calculation of neutral oxygen vacancies was 0.8 eV off. All those tests but the oxygen vacancies' had VASP's energies for the supercells, and not our DFT code's. The cells weren't relaxed again in our DFT code, which would usually change the energies only slightly. A capture's relaxation and emission peak are more sensitive to that."}, "notes": ["Charges from 0 to −2 were calculated, in a supercell of 48 atoms whose images lie 9.6 Å apart. There, at one mean-value k-point, away from Γ, VASP relaxed eight defect structures with PBEsol, and then, with r²SCAN, the best at each charge that the defect held. A relaxation stops, often at its first step in the second functional, once it is predicted to gain under 4 meV more in the first or 8 meV in the second, and that gain is counted. One that runs out of steps may have up to 50 meV left. The size correction (after Kumagai and Oba) uses a static permittivity of 9.8 to 15.9 by axis.", "Aligned by the mean electrostatic potential, HSE06's valence-band top lies 0.73 eV below r²SCAN's, and its conduction-band bottom 0.29 eV above r²SCAN's, whose gap is 4.14 eV with the supercell's settings. The 4f electrons of Tm are held in the core, so any band edge, level or trapping that they would bring is left out. Unless it is said below, a deep level stays put while those edges move, so its depth changes by that edge's shift.", "The remaining notes are on the crystal's structure and ground state.", "Tm is calculated as trivalent, with its 4f electrons held in the core, so their moment and levels are left out. Its PAW file is pslibrary's, regenerated with an added f projector that was set by agreement with VASP.", "Tm's empty 4f level may really lie below the conduction band, and narrow the gap.", "The gap in r²SCAN is usually too narrow, unless a real 4f level lies inside it."], "caution": "Some of these results are doubtful; see the notes after them.", "structure": {"cell": {"a": 3.413, "c": 19.455}, "sites": [["Rb", "3a", 0, 0, 0], ["Tm", "3b", 0, 0, 0.5], ["O", "6c", 0, 0, 0.2244]], "relaxed_in": "r²SCAN", "starting_structure": "a measured one from the Crystallography Open Database"}, "values": {"host_band_gap_eV": 5.16, "stable_charges": [0, -1, -2], "further_charges_may_be_stable": true, "transition_levels": [{"charges": "0/-1", "above_valence_band_eV": null, "below_conduction_band_eV": null}, {"charges": "-1/-2", "above_valence_band_eV": 1.72, "below_conduction_band_eV": 3.44, "kind": "hole localised at the defect"}], "formation_energy_with_fermi_level_at_valence_band_top_eV": {"0": null, "-1": 3.92, "-2": 5.64}, "formation_energy_with_fermi_level_in_mid_gap_eV": 0.48, "growth_for_these_energies": {"favours_the_defect": "most", "chemical_potentials_from_elements_at_0_K_eV": {"Rb": -0.94, "Tm": -8.59}, "in_equilibrium_with": ["solid Rb₂O₂ from the Materials Project"]}, "opposite_growth": {"chemical_potentials_from_elements_at_0_K_eV": {"Rb": 0.0, "Tm": -3.71}, "in_equilibrium_with": ["elemental Rb", "solid Tm₂O₃ from the Materials Project"], "adds_to_formation_energy_eV": 3.94}, "unpaired_electrons_outside_4f_shells": {"-1": 1, "-2": 0}, "capture_of_a_carrier": {"charge_before": -1, "captures": "electron", "zero_phonon_line_eV": 3.44, "relaxation_energy_eV": 0.99, "mean_phonon_energy_meV": 35, "huang_rhys_factor": 27.9, "classical_barrier_to_nonradiative_capture_eV": 1.52, "emission_peak_if_radiative_eV": 2.45, "emission_width_at_300_K_eV": 0.57}}, "ground_state": {"method": "r²SCAN", "program": "our DFT code", "energy_above_hull_meV_per_atom": 0, "magnetic_order_without_4f_moments": "none"}, "notes_on_the_results": {"notes": ["The formation energies and levels are from single points in our DFT code with r²SCAN, at the same k-point, on the structures that VASP relaxed: the perfect cell's and the defect's at charges of 0, −1 and −2, and also as the trapped hole distorts it. The elements' energies are our DFT code's too, as the chemical potentials are. The structures, the spins, the orbitals that decide which states count, the band masses and the relaxation that follows a capture are VASP's. So are r²SCAN's own gap and band edges above, and the energy by which the perfect crystal traps a carrier, which therefore compares only roughly with the energies here. Our DFT code holds the 4f electrons of Tm in the core too, with an f projector that was set by agreement with VASP.", "The level (0/−1) isn't given: a further hole may well be held like the one before it, but this method can't show how deeply. At the level (−1/−2) the hole is localised on a single O (one with 4 Rb and 2 Tm neighbours). Its energy is taken from the orbital that it empties, in the distorted cell with that orbital filled, since r²SCAN would spread it out, and moves with the valence-band top from r²SCAN to HSE06. It isn't known whether the defect can turn positive.", "At a charge of −2, it has 6 O at 2.64 Å, where Tm had 6 O at 2.27 Å. At a charge of −1 the defect has the localised hole. 68% of its orbital is on one O, with 11% on one Rb nearby. The O's 2 bonds to Tm, of 2.22 Å, lengthen by 0.19 Å, and its 4 bonds to Rb, of 2.64 to 2.93 Å, change by between −0.08 and +0.03 Å.", "At a charge of −1 the defect can capture an electron from the conduction-band bottom, which frees 3.44 eV. The atoms then move, by 3.5 amu^½ Å in mass-weighted distance, and give 0.99 eV to phonons, so the emission peaks at 2.45 eV. Of that relaxation, 0.44 eV is the correction for the cell's size, mostly for the ions' polarisation beyond it. The motion and its forces are only those within the cell. By the forces that set off that motion, the phonons' mean energy is 35 meV, and so the Huang–Rhys factor is 28. That makes the band 0.44 eV wide at half its height in the cold, and 0.57 eV at 300 K. The two states' parabolas cross 1.5 eV up, which is the classical barrier to capture without light. Any error in HSE06's gap passes into these energies. Stiff modes rule the phonons' mean energy, so the Huang–Rhys factor is a lower bound. In our tests in GaN, this method's emission peaks were 0.15 to 0.9 eV too low.", "These further numbers aren't settled. A state at a charge of 0 isn't counted, since this method can't put a further, loosely held hole on the same footing as the trapped first one. If it is counted, then by r²SCAN's own states, at 0, −1 and −2, without the trapped one, (0/−1) lies 0.77 eV inside the valence band. A carrier in a wide orbital is counted from its band edge there, and moves with it from r²SCAN to HSE06. The energy of so spread a hole depends on the cell. At its one k-point, the perfect crystal's highest filled level lies 0.06 eV below the valence-band top.", "By this method a hole also traps itself in the perfect crystal, by 0.49 eV, so no more than the rest of its depth binds it to the defect.", "These numbers aren't settled, and are only for information. With the Fermi level at the valence-band top, the formation energy came out at 3.80 eV or less at a charge of 0. A bound isn't a run's energy, but that of the next charge with a weakly bound carrier added.", "O₂ is taken as no richer than at 1000 K and 1 bar, and all else is at 0 K. With the Fermi level less than 2.34 eV below the conduction-band bottom its energy is below zero, so it would form until it had pushed the Fermi level back. The supercell's shape and volume were held, and the strain around this Rb reaches its images, so the formation energies may be too high or too low.", "Only the nearest neighbours are listed, so longer bonds may be left out. HSE06 often makes so wide a gap too narrow, by a few tenths of an eV or, in the widest, by over 2 eV, so levels may lie further from one edge or both than is given, and one just inside the true gap may be missed. The edges' error also passes into the formation energies of charged states, and of those with a shallow or localised carrier.", "Another form of this crystal is 2 meV per atom lower, so this one may be unstable to a distortion that this supercell can't hold."]}, "run_times": {"this_property": ["Our DFT code, r²SCAN single point (4 atoms, 196 k-points): 5 s on 4 vCPUs (Intel Xeon).", "Our DFT code, HSE06 single point with band energies (4 atoms, 100 k-points, bands at 1 k-point): 30 s on 16 vCPUs (Intel Xeon).", "Our DFT code, r²SCAN single point with band energies (4 atoms, 432 k-points, bands at 4 k-points): 6 s on 4 vCPUs (Intel Xeon).", "Our DFT code, r²SCAN DFPT Γ-point phonons, permittivity and Born charges with their ground state (4 atoms, 196 k-points, 256-point k-mesh for the field's response in a reduced basis, 672-point k-mesh for the sum of the electric susceptibility): 2.7 min on 4 vCPUs (Intel Xeon).", "pydefect, finite-size charge corrections, 14 runs: 2 to 4 s each on 4 vCPUs (AMD EPYC), summing to 36 s.", "Our DFT code, r²SCAN single point, 5 runs (48 atoms, 1 k-point): from 6 s (charged cell) to 14 s on 16 vCPUs (Intel Xeon), summing to 45 s.", "Our DFT code, r²SCAN single point with band energies (4 atoms, 432 k-points, bands at 22 k-points): 4 s on 16 vCPUs (Intel Xeon).", "Its runs, timed or not, include those on the perfect crystal, and any on an element, but not those behind its hull of competing phases."]}}